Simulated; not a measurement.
{"formula": "Sr2Pd4AuSn3", "space_group": "P-4m2", "property": "relaxed structure and formation energy", "method": {"name": "r²SCAN", "program": "dft", "known_error": "On alloys and other crystals with few anions or none in our tests, it missed measured formation enthalpies by 0.05 eV per atom and volumes by 1.5% on average. Its competing phases and elements may have used any of our builds. Put on one zero, their energies agreed within 0.13 meV per atom in nine of ten, but about one magnetic run in fifty ended in another state."}, "notes": ["A learned potential took the relaxation's first steps, and DFT finished it. No distortion of lower symmetry was looked for, except any that an order of spins or orbitals brings, so the crystal may be unstable against one.", "The values with spin–orbit coupling rest on a further run, with no atom moved. All the others leave it out.", "The hull is built from a list of measured and predicted phases of these elements, in the same method. Most of those were relaxed by a learned potential and then loosely by DFT, which in a few left the potential's cell as it was.", "In our tests the cohesive energies of 22 transition metals missed by 0.4 eV per atom on average, and a compound carries its elements' errors in proportion.", "The states at the Fermi level are averaged over about 0.1 eV.", "A label such as Pd1 counts that element's sites, in the structure's order.", "The formation energy is relative to fcc Sr (ferromagnetic in r²SCAN, unlike the real metal; the moments lower that metal by about 8 meV per Sr atom), fcc Pd (ferromagnetic in r²SCAN, unlike the real metal; the moments lower that metal by about 10 meV per Pd atom), fcc Au and grey Sn.", "Our list of phases has no other structure of this formula, so none was compared.", "r²SCAN puts grey tin, the reference for Sn, about 0.1 eV per atom too far below white tin, the metal (against the real difference in Mehl et al., arXiv:2010.07168). So a metal's formation energy can be about 0.1 eV too high for each Sn atom, as our fit to measured intermetallics also finds, with a wide scatter. That changes its energy above the hull only where elemental Sn is a competing phase."], "structure": {"cell": {"a": 4.568, "c": 10.926}, "sites": [["Sr", "2g", 0, 0.5, 0.2565], ["Pd", "1a", 0, 0, 0], ["Pd", "1b", 0.5, 0.5, 0], ["Pd", "2g", 0, 0.5, 0.6367], ["Au", "1c", 0.5, 0.5, 0.5], ["Sn", "1d", 0, 0, 0.5], ["Sn", "2g", 0, 0.5, 0.8765]], "relaxed_in": "r²SCAN", "before_relaxation": {"source": "a calculated one from the Alexandria database", "space_group": "P-4m2", "cell": {"a": 4.666, "c": 10.778}, "sites": [["Sr", "2g", 0, 0.5, 0.2545], ["Pd", "1a", 0, 0, 0], ["Pd", "1b", 0.5, 0.5, 0], ["Pd", "2g", 0, 0.5, 0.6355], ["Au", "1c", 0.5, 0.5, 0.5], ["Sn", "1d", 0, 0, 0.5], ["Sn", "2g", 0, 0.5, 0.8793]]}}, "values": {"formation_energy_eV_per_atom": -0.695, "energy_above_hull_meV_per_atom": 34, "cohesive_energy_eV_per_atom": 4.01, "band_gap_eV": 0.0, "states_at_fermi_level_per_eV_per_atom": 0.45, "unenhanced_sommerfeld_coefficient_mJ_per_K2_per_mol_of_atoms": 1.07, "density_g_per_cm3": 8.4, "volume_Å3_per_atom": 22.8, "magnetic_order": "none", "formation_energy_with_spin_orbit_eV_per_atom": -0.691, "band_gap_with_spin_orbit_eV": 0.0, "states_at_fermi_level_with_spin_orbit_per_eV_per_atom": 0.46, "dimensions_of_bonding": 3, "is_polar": false, "nearest_neighbours_Å": {"Pd–Sn": 2.62, "Pd–Au": 2.73, "Sr–Pd": 3.43}, "neighbours": {"Sr": "8 Pd (4 at 3.43 and 4 at 3.62 Å), 2 Au at 3.51 Å and 6 Sn (2 at 3.51 and 4 at 3.54 Å) [1 more Sn at 4.15 Å]", "Pd1 and Pd2": "4 Sn at 2.65 Å, 4 Pd at 3.23 Å and 4 Sr at 3.62 Å", "Pd3": "3 Sn (1 at 2.62 and 2 at 2.73 Å), 2 Au at 2.73 Å and 4 Sr at 3.43 Å", "Au": "4 Pd at 2.73 Å, 4 Sn at 3.23 Å and 4 Sr at 3.51 Å [distorted cuboctahedron]", "Sn1": "4 Pd at 2.73 Å, 4 Au at 3.23 Å and 4 Sr at 3.51 Å [distorted cuboctahedron]", "Sn2": "5 Pd (1 at 2.62 and 4 at 2.65 Å) and 4 Sr at 3.54 Å [1 more Sr at 4.15 Å]"}, "lowest_mixture_of_other_formulas": [{"formula": "SrPd2Sn2", "space_group": "P2_1/m", "share_of_atoms": 0.5, "formation_energy_eV_per_atom": -0.747, "structure_is_from": "OQMD"}, {"formula": "SrPd4Sn2", "space_group": "I4/mcm", "share_of_atoms": 0.35, "formation_energy_eV_per_atom": -0.678, "structure_is_by_analogy": true}, {"formula": "SrAu2", "space_group": "Imma", "share_of_atoms": 0.15, "formation_energy_eV_per_atom": -0.793, "structure_is_from": "the Materials Project"}], "energy_above_that_mixture_meV_per_atom": 34}, "notes_on_the_results": {"notes": ["No lower state came from starting with parallel or opposed spins."]}, "run_times": {"relaxation_and_ground_state": ["The learned potential PET-MAD, first guess at the structure, which DFT may not use (10 atoms): 16 s on 4 vCPUs (AMD EPYC).", "r²SCAN single point, 10 runs (10 atoms): from 12 s (144 k-points, light settings) to 32 s (384 k-points) on 4 vCPUs (AMD EPYC), summing to 3.8 min.", "r²SCAN single point, 2 runs (20 atoms, 72 k-points, spin-polarised, light settings): 19 to 28 s each on 16 vCPUs (AMD EPYC).", "r²SCAN relaxation (10 atoms, 192 k-points, 6 steps): 16 s on 16 vCPUs (AMD EPYC).", "r²SCAN single point with band energies (10 atoms, 196 k-points, bands at 121 k-points): 20 s on 16 vCPUs (AMD EPYC).", "r²SCAN single point with density of states (10 atoms, 147 k-points, 1,176-point k-mesh for the density of states): 17 s on 16 vCPUs (AMD EPYC).", "r²SCAN+SOC single point with density of states (10 atoms, 147 k-points, 1,176-point k-mesh for the density of states): 48 s on 16 vCPUs (AMD EPYC).", "Together these used 56 vCPU-minutes."]}}